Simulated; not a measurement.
{"formula": "LiH4IO6·H2O", "space_group": "P-1", "property": "spin–orbit splittings at the band edges", "method": {"name": "r²SCAN with spin–orbit coupling", "program": "dft", "known_error": "In our tests on 11 semiconductors with no atom heavier than tellurium, r²SCAN's split-off energies were typically 5% under the measured ones (in Carrier and Wei, arXiv:cond-mat/0403409), while its gaps are usually too narrow, and its spin splittings have had only one test against measurement (Sakano et al., arXiv:1205.3005)."}, "notes": ["The bands, and so the gap, were made self-consistent with spin–orbit coupling, with no atom moved.", "The crystal has an inversion, which with time reversal keeps every level twofold, so no band's spins are split.", "The remaining notes are on the crystal's structure and ground state.", "The gap in r²SCAN+rVV10 is typically 20 to 30% too narrow, by our tests."], "structure": {"cell": {"a": 5.538, "b": 5.683, "c": 9.536, "alpha": 101.06, "beta": 95.65, "gamma": 114.56}, "sites": [["Li", "2i", 0.2512, 0.2321, 0.0107], ["H", "2i", 0.139, 0.9168, 0.4171], ["H", "2i", 0.1777, 0.8604, 0.1464], ["H", "2i", 0.2164, 0.7633, -0.0109], ["H", "2i", 0.2014, 0.5445, 0.2832], ["H", "2i", 0.3136, 0.9514, 0.7348], ["H", "2i", 0.4466, 0.704, 0.5609], ["I", "2i", 0.3314, 0.3879, 0.7143], ["O", "2i", 0.0611, 0.7693, 0.3251], ["O", "2i", 0.1484, 0.8754, 0.0473], ["O", "2i", 0.2786, 0.428, 0.2372], ["O", "2i", 0.3229, 0.1099, 0.8043], ["O", "2i", 0.3356, 0.5634, 0.8934], ["O", "2i", 0.335, 0.1959, 0.5393], ["O", "2i", 0.3259, 0.6719, 0.6344]], "relaxed_in": "r²SCAN+rVV10", "starting_structure": "a measured one from the Crystallography Open Database"}, "values": {"r²SCAN_gap_without_the_coupling_eV": 3.41, "r²SCAN_gap_with_the_coupling_eV": 3.42, "valence_top_at": "Γ", "conduction_bottom_at": "Γ", "valence_spin_splitting_meV": 0, "valence_spin_splitting_coefficient_α_eV_Å": 0, "conduction_spin_splitting_meV": 0, "conduction_spin_splitting_coefficient_α_eV_Å": 0}, "ground_state": {"method": "r²SCAN+rVV10", "program": "dft", "energy_above_hull_meV_per_atom": 20, "magnetic_order": "none"}, "notes_on_the_results": {"notes": ["Without the coupling, neither edge is a threefold level that lies clear of the other bands, so no split-off energy is given."]}, "run_times": {"this_property": ["r²SCAN single point, 2 runs (30 atoms): 9 s (48 k-points) and 14 s (168 k-points) on 16 vCPUs (AMD EPYC).", "r²SCAN single point with band energies, 2 runs (30 atoms, 48 k-points): 7 s (bands at 7 k-points) and 14 s (bands at 144 k-points) on 16 vCPUs (AMD EPYC).", "r²SCAN+SOC single point with band energies (30 atoms, 48 k-points, with a search for the band edges over many further k-points): 20 s on 16 vCPUs (AMD EPYC).", "Together these used 17 vCPU-minutes."]}}